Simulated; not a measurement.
{"formula": "LaYMg3", "space_group": "Imma", "property": "plasma frequency and Fermi velocity", "method": {"name": "r²SCAN", "program": "The DFT code and BoltzTraP2 26.3.1", "known_error": "In our tests on 28 metals, its plasma frequencies missed the measured ones by 13% in the median and were mostly too high, most of all in the magnets Fe and FeSn, at 1.7 and 2.6 times the measured."}, "notes": ["BoltzTraP2 interpolated the bands from 1193 irreducible k-points. The sums over the Fermi surface are at 300 K, without spin–orbit coupling. The plasma frequency is Drude's, unscreened. All electrons are taken to have one mean free path λ, which isn't calculated. Correlations that make electrons heavier are left out.", "These are the figures of the magnetic order that is given, and can change much with that order."], "caution": "The crystal's structure or ground state is in some doubt; see the notes after the results.", "values": {"plasma_frequency_eV": 1.8, "rms_fermi_velocity_1e5_m_per_s": 2.22, "resistivity_times_mean_free_path_1e-16_ohm_m2": 37.9, "lowest_plasma_frequency_eV": 1.68, "highest_plasma_frequency_eV": 1.88, "resistivity_times_mean_free_path_along_best_axis_1e-16_ohm_m2": 35.9, "resistivity_times_mean_free_path_along_worst_axis_1e-16_ohm_m2": 41.8, "spin_polarisation_of_current_percent": 5}, "structure": {"cell": {"a": 5.322, "b": 19.504, "c": 10.839}, "sites": [["La", "8h", 0, 0.0476, 0.1183], ["Y", "4e", 0, 0.25, 0.1166], ["Y", "4e", 0, 0.25, 0.618], ["Mg", "8h", 0, 0.0653, 0.5999], ["Mg", "8h", 0, 0.1433, 0.8596], ["Mg", "8h", 0, 0.1566, 0.3672]], "relaxed_in": "r²SCAN", "starting_structure": "a calculated one from the Alexandria database"}, "ground_state": {"method": "r²SCAN", "program": "dft", "energy_above_hull_meV_per_atom": 66, "magnetic_order": "ferromagnetic", "kind_of_order_is_decided_in_this_method": false}, "notes_on_the_results": {"notes": ["The plasma frequency is 1.88 eV along c, 1.83 along a and 1.68 along b, with a root mean square of 1.80.", "The resistivity times λ is 35.9 × 10⁻¹⁶ Ω m² along c, 36.6 along a and 41.8 along b, with a harmonic mean of 37.9.", "The mean plasma frequency is 1.30 eV for the majority spin and 1.24 eV for the minority spin, which add in squares. In these sums the two spins have 0.34 and 0.36 states per eV and atom, with root-mean-square velocities of 2.31 and 2.13 × 10⁵ m/s. With one relaxation time, the current's spin polarisation is 5%, in favour of the majority spin.", "The remaining notes are on the crystal's structure and ground state.", "The magnetic order is undecided, since the lowest states are too close to rank with confidence. DFT often gives a metal weak moments that the real one lacks, so this one's may not be real."]}, "run_times": {"this_property": ["r²SCAN single point with band energies, 10 runs (20 atoms, 192 k-points, spin-polarised): from 2.3 min (bands at 30 k-points) to 6.0 min (bands at 498 k-points) on 16 vCPUs (Intel Xeon), summing to 41 min.", "BoltzTraP2, band interpolation and Boltzmann transport, 5 runs (20 atoms, 25 bands): from 4 s (30 irreducible k-points) to 12 s (1,193 irreducible k-points) on 4 vCPUs (Intel Xeon), summing to 29 s.", "Together these used 11 vCPU-hours."]}}